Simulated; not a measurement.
{"material": "amorphous Ge₃₅As₂₆Se₃₉", "family": "infrared chalcogenide glasses", "design": {"base": "As", "second": "Se", "second_percent": 39, "third": "Ge", "third_percent": 35, "fourth": null, "fourth_percent": 0}, "nominal_atomic_percent": {"As": 26.0, "Ge": 35.0, "Se": 39.0}, "method": "One cell of this glass, which learned potentials quenched from the melt and DFT then relaxed. One cell's values scatter about the glass's. The melts were cooled under a load, which was chosen to bring six trial glasses near their measured densities. So fast a quench leaves more disorder than a real glass has, and the composition may really crystallise or unmix. VASP then calculated the cells in r²SCAN+rVV10 at one k-point, without spin. A cell counts as relaxed if no force is over 0.15 eV/Å. A learned potential proposes how the ions follow a strain or a field, and directions in which it slides are pinned. That can leave one cell's modulus a fifth too high. The moduli are Voigt's averages, an upper bound. Neighbours are counted within 0.4 Å of the sum of their covalent radii but not across four-membered rings, and their means are over the atoms. The mean bond length averages each kind of bond's median. The formation energy is from the elements' crystals and molecules, whose runs had their own cutoff and k-meshes, with no correction. The electrons' responses are plain r²SCAN's. The spectrum is of independent electrons on a finer mesh, with the empty bands raised by HSE06's shift. Tauc's line is fitted where α is 100,000 to 400,000 per cm. The index is at 1550 nm, from that spectrum alone. The index leaves out the defects' absorption, below the Tauc gap or under 0.25 eV in r²SCAN. A nearly gapless cell's index can be a fifth from the others'.", "check_against_measurements": {"summary": "Against measurements on chalcogenide films and glasses, this method's mean error, and its root-mean-square error in a change, were: density 3% low and 4% (32 cases, and 1 with no value); Young's modulus 14% low and 20% (32 cases); index 7% high and 11% (18 cases); dielectric constant κ 4% high and 24% (8 cases, and 2 with no value); Tauc gap 22% low and 29% (27 cases). Over amorphous materials of all sorts, they were 1% high and 2% for 50 bond lengths, and 1% high and 13% for 53 coordination numbers. Between like materials the Tauc gap did no better than predicting no change. There were too few cases to judge dielectric constant κ. No formation energy or thermal conductivity was compared.", "properties": {"density": {"bar": "met", "least_change_taken_as_resolved": "10%"}, "Young's modulus": {"bar": "missed, with an error in a change of 20%, against a bar of 13% and 44% for predicting no change", "least_change_taken_as_resolved": "22%"}, "refractive index": {"bar": "missed, with an error in a change of 11%, against a bar of 3.5% and 22% for predicting no change", "least_change_taken_as_resolved": "13%"}, "mean bond length": {"bar": "missed, with an error in a change of 2.7% among films, against a bar of 2% and 22% for predicting no change", "least_change_taken_as_resolved": "4%"}, "mean coordination number": {"bar": "missed, with an error in a change of 13% (15% among films), against a bar of 10% and 69% for predicting no change", "least_change_taken_as_resolved": "17%"}}, "failed": {"Tauc gap, between like materials": "an error in a change of 29%, against a bar of 9% and 24% for predicting no change"}}, "atoms_in_the_cell": {"As": 26, "Ge": 35, "Se": 39}, "density_g_per_cm3": 4.656, "youngs_modulus_gpa": 26.306, "mean_coordination": 2.94, "mean_bond_length_angstrom": 2.466, "formation_energy_ev_per_atom": -0.073, "bulk_modulus_gpa": 19.27, "shear_modulus_gpa": 10.337, "failures": [], "structure_from_the_learned_potential": {"cubic_cell_side_angstrom": 13.896, "positions_angstrom": {"As": [[4.664, 13.515, 2.694], [0.513, 7.984, 4.333], [8.866, 12.317, 5.915], [6.508, 10.501, 1.756], [0.494, 9.544, 9.968], [10.242, 11.213, 4.23], [6.576, 11.911, 5.19], [8.779, 10.095, 0.914], [6.639, 9.438, 4.943], [12.032, 11.916, 5.9], [2.889, 10.08, 2.965], [5.072, 3.408, 12.745], [5.285, 7.686, 13.329], [9.164, 7.958, 2.11], [1.226, 6.566, 2.457], [3.517, 4.914, 5.346], [3.399, 12.137, 4.267], [11.593, 8.418, 2.189], [12.813, 1.517, 2.202], [6.977, 12.649, 2.874], [5.533, 13.652, 13.332], [2.884, 8.492, 4.919], [3.64, 12.698, 0.661], [0.396, 10.064, 2.922], [5.346, 11.196, 13.608], [1.361, 13.526, 4.313]], "Ge": [[3.63, 6.508, 11.915], [7.318, 0.293, 9.838], [1.798, 10.035, 6.431], [8.796, 6.436, 9.312], [12.203, 11.408, 8.487], [11.357, 2.736, 12.199], [9.597, 11.368, 11.069], [9.053, 9.021, 4.334], [1.968, 11.449, 9.419], [5.972, 5.387, 0.038], [10.693, 12.621, 0.644], [0.367, 11.426, 4.966], [1.605, 3.403, 10.724], [10.211, 1.081, 7.694], [8.688, 9.37, 12.424], [13.529, 4.088, 5.124], [9.105, 3.898, 1.857], [7.526, 2.775, 12.862], [3.62, 2.368, 5.169], [8.499, 10.743, 7.806], [11.544, 0.549, 5.601], [2.14, 4.982, 7.345], [12.724, 6.169, 2.138], [4.976, 2.463, 2.032], [2.048, 7.563, 10.238], [0.307, 6.212, 12.837], [4.0, 13.741, 11.444], [1.674, 4.59, 3.848], [8.638, 6.285, 6.706], [7.155, 4.571, 3.589], [13.894, 0.028, 11.043], [6.909, 3.355, 7.26], [11.935, 8.972, 13.691], [9.124, 1.246, 11.509], [10.022, 3.5, 8.4]], "Se": [[2.262, 2.863, 8.372], [11.085, 5.44, 9.14], [0.386, 8.503, 13.417], [7.315, 11.723, 9.735], [7.913, 3.97, 9.551], [7.718, 1.943, 1.236], [3.527, 10.844, 7.779], [10.715, 0.959, 3.42], [0.052, 8.94, 7.714], [13.023, 2.317, 10.403], [12.459, 5.022, 0.011], [4.729, 4.72, 10.72], [3.224, 11.492, 11.38], [0.191, 13.372, 2.167], [4.986, 0.859, 9.526], [6.802, 8.108, 11.535], [2.363, 5.256, 13.529], [2.428, 2.588, 2.806], [8.352, 5.065, 13.545], [0.154, 6.075, 10.463], [5.178, 5.221, 2.28], [13.761, 5.61, 6.924], [10.355, 7.609, 5.71], [0.894, 13.417, 8.721], [6.872, 9.057, 7.309], [11.686, 4.727, 3.757], [3.239, 6.9, 8.3], [6.694, 6.239, 5.274], [6.089, 2.412, 4.313], [12.047, 11.225, 12.939], [10.452, 7.728, 12.32], [7.741, 0.913, 7.502], [12.133, 0.867, 13.843], [9.184, 3.892, 6.11], [10.33, 9.669, 8.803], [13.395, 1.929, 6.212], [2.102, 1.147, 12.064], [8.812, 13.133, 12.897], [10.827, 13.424, 9.355]]}}, "structure_relaxed_by_dft": {"cubic_cell_side_angstrom": 13.925, "positions_angstrom": {"As": [[4.628, 13.465, 2.665], [0.465, 7.921, 4.326], [8.814, 12.397, 5.915], [6.425, 10.408, 1.7], [13.785, 10.158, 9.667], [10.28, 11.183, 4.373], [6.569, 11.866, 5.134], [8.77, 10.041, 1.041], [6.708, 9.376, 4.962], [12.052, 12.048, 5.942], [2.842, 10.013, 2.997], [5.102, 3.351, 12.862], [5.255, 7.607, 13.356], [9.203, 7.879, 2.199], [1.217, 6.58, 2.368], [3.522, 4.925, 5.248], [3.397, 12.075, 4.254], [11.618, 8.419, 2.184], [12.857, 1.571, 2.178], [6.938, 12.563, 2.777], [5.448, 13.623, 13.271], [2.857, 8.415, 4.956], [3.6, 12.622, 0.622], [0.357, 10.053, 2.991], [5.305, 11.138, 13.532], [1.372, 13.471, 4.448]], "Ge": [[3.559, 6.512, 11.88], [7.327, 0.258, 9.929], [1.734, 9.911, 6.5], [8.62, 6.585, 9.246], [12.016, 11.487, 8.438], [11.4, 2.58, 12.405], [9.655, 11.391, 11.277], [9.146, 8.951, 4.436], [1.703, 11.754, 9.26], [6.036, 5.367, 0.045], [10.892, 12.675, 0.694], [0.327, 11.351, 5.094], [2.031, 3.64, 10.568], [10.717, 1.277, 8.04], [8.63, 9.389, 12.557], [13.556, 4.119, 4.995], [9.246, 3.726, 1.87], [7.554, 2.76, 12.929], [3.626, 2.379, 5.143], [8.447, 10.854, 7.861], [11.232, 0.733, 5.453], [2.206, 5.027, 7.286], [12.74, 6.181, 2.021], [5.045, 2.392, 2.069], [2.045, 7.869, 10.21], [0.297, 6.226, 12.76], [3.928, 13.791, 11.35], [1.684, 4.587, 3.74], [8.688, 6.197, 6.719], [7.299, 4.455, 3.629], [0.052, 0.215, 10.925], [7.031, 3.27, 7.482], [11.97, 8.997, 13.721], [9.079, 1.183, 11.587], [10.138, 3.681, 8.826]], "Se": [[2.452, 2.884, 8.246], [10.987, 5.842, 9.231], [0.379, 8.503, 13.449], [7.367, 11.728, 9.906], [7.889, 4.138, 9.747], [7.73, 1.85, 1.243], [3.374, 10.873, 7.867], [10.662, 1.074, 3.02], [0.083, 8.702, 7.793], [12.973, 2.511, 10.567], [12.438, 5.03, 13.816], [4.686, 4.565, 10.793], [2.831, 11.679, 11.347], [0.136, 13.363, 2.345], [5.016, 0.712, 9.4], [6.838, 7.976, 11.6], [2.312, 5.239, 13.557], [2.441, 2.545, 2.749], [8.425, 5.02, 13.605], [0.172, 6.245, 10.421], [5.306, 5.096, 2.311], [13.785, 5.484, 6.945], [10.438, 7.566, 5.837], [0.925, 13.833, 8.545], [6.833, 9.145, 7.349], [11.686, 4.792, 3.656], [3.339, 6.816, 8.359], [6.787, 6.185, 5.241], [6.136, 2.333, 4.379], [12.146, 11.241, 12.963], [10.469, 7.793, 12.36], [8.13, 0.954, 7.761], [12.477, 0.711, 13.785], [9.294, 3.828, 6.354], [10.35, 9.739, 8.724], [13.43, 1.836, 5.68], [2.198, 1.41, 11.912], [8.876, 13.15, 13.072], [11.039, 13.33, 9.688]]}}, "run_times": ["melt and quench on a learned NEP in LAMMPS, and an anneal on PET-MAD-S 1.6, 6 runs (100 atoms): 721 to 1,103 s each on 4 vCPUs (AMD EPYC, Intel Xeon).", "r²SCAN+rVV10 relaxation in VASP, 6 runs (100 atoms): 539 to 830 s each on 16 vCPUs (AMD EPYC, Intel Xeon).", "r²SCAN response to a field in VASP, 3 runs (100 atoms): 1,935 to 3,239 s each on 16 vCPUs (AMD EPYC).", "r²SCAN+rVV10 force constants in VASP, 3 runs (100 atoms): 618 to 2,785 s each on 16 vCPUs (AMD EPYC).", "r²SCAN+rVV10 elastic constants in VASP, 6 runs (100 atoms): 888 to 2,106 s each on 16 vCPUs (AMD EPYC).", "HSE06 levels in VASP, 4 runs (100 atoms): 135 to 252 s each on 16 vCPUs (AMD EPYC, Intel Xeon).", "r²SCAN optical spectrum in VASP, 4 runs (100 atoms): 431 to 791 s each on 16 vCPUs (AMD EPYC).", "r²SCAN response to a field in VASP, with no result: 117 s on 16 vCPUs (AMD EPYC)."]}